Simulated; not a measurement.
{"formula": "Rb2K3S3", "space_group": "I4/m", "property": "relaxed structure and formation energy", "method": {"name": "r²SCAN+rVV10", "program": "dft"}, "notes": ["A learned potential took the relaxation's first steps, and DFT finished it. No distortion of lower symmetry was looked for, except any that an order of spins or orbitals brings, so the crystal may be unstable against one.", "The hull is built from a list of measured and predicted phases of these elements, in the same method. Most of those were relaxed by a learned potential and then loosely by DFT, which in a few left the potential's cell as it was.", "A label such as K1 counts that element's sites, in the structure's order.", "The formation energy is relative to bcc Rb, bcc K and orthorhombic S₈.", "Our list of phases has no other structure of this formula, so none was compared.", "The gap in r²SCAN+rVV10 is typically 20 to 30% too narrow, by our tests."], "values": {"formation_energy_eV_per_atom": -1.231, "energy_above_hull_meV_per_atom": 1, "cohesive_energy_eV_per_atom": 2.94, "band_gap_eV": 1.84, "gap_is_direct": false, "least_direct_gap_eV": 1.96, "density_g_per_cm3": 2.74, "volume_Å3_per_atom": 29.13, "magnetic_order": "none", "dimensions_of_bonding": 3, "is_polar": false, "nearest_neighbours_Å": {"S–S": 2.13, "K–K": 2.98, "K–S": 3.09, "Rb–K": 3.37}, "neighbours": {"Rb": "7 K at 3.37 to 4.01 Å, 6 S at 3.38 to 3.48 Å and 2 Rb at 4.10 Å", "K1": "2 K at 2.98 Å, 4 S at 3.09 Å and 4 Rb at 4.01 Å [KS₄ tetrahedron, angles 103 to 123°; 4 more K at 3.95 Å]", "K2": "6 S at 3.22 to 3.45 Å and 5 Rb (1 at 3.37, 2 at 3.73 and 2 at 3.76 Å)", "S1": "1 S at 2.13 Å, 4 K at 3.22 Å and 4 Rb at 3.47 Å", "S2": "6 K at 3.09 to 3.45 Å and 4 Rb (1 at 3.38, 1 at 3.46 and 2 at 3.48 Å)"}, "lowest_mixture_of_other_formulas": [{"formula": "RbKS", "space_group": "Pnma", "share_of_atoms": 0.75, "formation_energy_eV_per_atom": -1.27, "structure_is_from": "the Materials Project"}, {"formula": "K2S2", "space_group": "P-62m", "share_of_atoms": 0.25, "formation_energy_eV_per_atom": -1.119, "structure_is_from": "the Materials Project"}], "energy_above_that_mixture_meV_per_atom": 1}, "structure": {"cell": {"a": 12.515, "c": 5.951}, "sites": [["Rb", "8h", 0.086, 0.2152, 0], ["K", "4d", 0, 0.5, 0.25], ["K", "8h", 0.2765, 0.406, 0], ["S", "4e", 0, 0, 0.3208], ["S", "8h", 0.1558, 0.6507, 0]], "relaxed_in": "r²SCAN+rVV10", "before_relaxation": {"source": "a calculated one, made by putting other elements into a structure from the Materials Project or the Crystallography Open Database and relaxing it with the learned potential PET-OMat", "space_group": "I4/m", "cell": {"a": 12.705, "c": 6.157}, "sites": [["Rb", "8h", 0.0861, 0.2152, 0], ["K", "4d", 0, 0.5, 0.25], ["K", "8h", 0.2792, 0.4066, 0], ["S", "4e", 0, 0, 0.3252], ["S", "8h", 0.1558, 0.65, 0]]}}, "notes_on_the_results": {"notes": ["No moments survive from a start with parallel spins.", "The band gap is indirect, from the zone-boundary point k = (1, 0, 0) to the zone-boundary point k = (0.5, 0, 0.5). The least direct gap lies at the zone-boundary point k = (0.5, 0, 0.5). Here k is in the reciprocal axes of the conventional cell."], "on_the_method": {"known_error": "On compounds with a large volume per atom in our tests, it missed measured formation enthalpies by 0.06 eV per atom and volumes by 1.7% on average. Its competing phases and elements may have used any of our builds. Put on one zero, their energies agreed within 0.13 meV per atom in nine of ten, but about one magnetic run in fifty ended in another state."}}, "run_times": {"relaxation_and_ground_state": ["The learned potential PET-MAD, first guess at the structure, which DFT may not use (16 atoms): 12 s on 4 vCPUs (AMD EPYC).", "r²SCAN+rVV10 single point, 2 runs (16 atoms): 16 s (81 k-points) and 28 s (24 k-points, spin-polarised) on 4 vCPUs (Intel Xeon).", "r²SCAN+rVV10 relaxation (16 atoms, 24 k-points, 5 steps): 8 s on 16 vCPUs (Intel Xeon).", "r²SCAN+rVV10 single point with band energies, 2 runs (16 atoms, 24 k-points): 11 s (bands at 39 k-points) and 11 s (bands at 27 k-points) on 16 vCPUs (Intel Xeon).", "Together these used 12 vCPU-minutes."]}}